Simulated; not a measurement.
{"formula": "LaPd8Al4", "space_group": "I4/mmm", "property": "plasma frequency and Fermi velocity", "method": {"name": "r²SCAN", "program": "The DFT code and BoltzTraP2 26.3.1", "known_error": "In our tests on 28 metals, its plasma frequencies missed the measured ones by 13% in the median and were mostly too high, most of all in the magnets Fe and FeSn, at 1.7 and 2.6 times the measured."}, "notes": ["BoltzTraP2 interpolated the bands from 1765 irreducible k-points. The sums over the Fermi surface are at 300 K, without spin–orbit coupling. The plasma frequency is Drude's, unscreened. All electrons are taken to have one mean free path λ, which isn't calculated. Correlations that make electrons heavier are left out."], "structure": {"cell": {"a": 8.805, "c": 5.385}, "sites": [["La", "2a", 0, 0, 0], ["Pd", "8i", 0.3383, 0, 0], ["Pd", "8j", 0.2736, 0.5, 0], ["Al", "8f", 0.25, 0.25, 0.25]], "relaxed_in": "r²SCAN", "starting_structure": "a calculated one from the Alexandria database"}, "values": {"plasma_frequency_eV": 4.45, "rms_fermi_velocity_1e5_m_per_s": 5.27, "resistivity_times_mean_free_path_1e-16_ohm_m2": 14.4, "lowest_plasma_frequency_eV": 4.39, "highest_plasma_frequency_eV": 4.48, "resistivity_times_mean_free_path_along_best_axis_1e-16_ohm_m2": 13.2, "resistivity_times_mean_free_path_along_worst_axis_1e-16_ohm_m2": 15.0}, "ground_state": {"method": "r²SCAN", "program": "dft", "energy_above_hull_meV_per_atom": 62, "magnetic_order": "none"}, "notes_on_the_results": {"notes": ["The plasma frequency is 4.48 eV in the ab plane and 4.39 along c, with a root mean square of 4.45. On their own k-mesh, these sums have 0.44 states per eV and atom at the Fermi level.", "The resistivity times λ is 15.0 × 10⁻¹⁶ Ω m² in the ab plane and 13.2 along c, with a harmonic mean of 14.4."]}, "run_times": {"this_property": ["r²SCAN single point with band energies (13 atoms, 256 k-points, bands at 46 k-points): 26 s on 4 vCPUs (Intel Xeon).", "r²SCAN single point with band energies, 10 runs (13 atoms, 256 k-points): from 13 s to 34 s (both of those: bands at 320 k-points) on 16 vCPUs, summing to 3.4 min.", "BoltzTraP2, band interpolation and Boltzmann transport, 5 runs (13 atoms): from 5 s (5 bands, 46 irreducible k-points) to 39 s (7 bands, 1,765 irreducible k-points) on 4 vCPUs (AMD EPYC), summing to 70 s.", "Together these used 60 vCPU-minutes."]}}